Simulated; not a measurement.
{"formula": "MgPuS2", "space_group": "P-3m1", "property": "relaxed structure and formation energy", "method": {"name": "r²SCAN", "program": "dft", "known_error": "On compounds of Pa to Cm in our tests, with or without rVV10, it missed over 50 measured formation enthalpies by 0.07 to 0.08 eV per atom and 147 volumes by 2.2% on average."}, "notes": ["A learned potential took the relaxation's first steps, and DFT finished it. No distortion of lower symmetry was looked for, except any that an order of spins or orbitals brings, so the crystal may be unstable against one.", "The values with spin–orbit coupling rest on a further run, with no atom moved and the spins started along c. All the others leave it out. With Pa to Cm we haven't tested the coupling's effect on the formation energy against measurement, and it can differ much between functionals and between programs.", "The hull is built from a list of measured and predicted phases of these elements, in the same method. Most of those were relaxed by a learned potential and then loosely by DFT, which in a few left the potential's cell as it was.", "In our tests the cohesive energies of Th to Cm missed by up to 1 eV per atom.", "The density takes Pu's mass number as 244.", "A label such as Mg1 counts that element's sites, in the structure's order.", "Our list of phases has no other structure of this formula, so none was compared.", "A partly filled 5f shell has several states in r²SCAN, and a calculation can end in one that is up to 0.1 eV per atom above the lowest, with another gap and another ranking of the magnetic orders. In our tests, r²SCAN's volumes for metals with moments on plutonium ran from 6% too small to 10% too large.", "The moments on plutonium are the spins alone, without the orbital moment, which opposes the spin and is usually as large or larger. The real moments on plutonium, and their order, may be quite different, and in many such metals they vanish. With five 5f electrons plutonium's real moment is about 1 μB at most, and with six it is zero, so a larger spin here doesn't mean a larger real moment.", "Plutonium has no stable isotope, so this crystal is radioactive.", "Its two gaps alone don't show whether spin–orbit coupling has inverted the bands.", "r²SCAN can give a metal moments that are too large, or that the real one lacks, and can choose the wrong order."], "caution": "Some of these results are doubtful; see the notes after them.", "values": {"formation_energy_eV_per_atom": -1.893, "energy_above_hull_meV_per_atom": 37, "cohesive_energy_eV_per_atom": 4.61, "band_gap_eV": 0.0, "states_at_fermi_level_per_eV_per_atom": 0.1, "unenhanced_sommerfeld_coefficient_mJ_per_K2_per_mol_of_atoms": 0.24, "density_g_per_cm3": 6.9, "volume_Å3_per_atom": 19.99, "magnetic_order": "ferrimagnetic", "kind_of_order_is_decided_in_this_method": false, "net_moment_μB_per_formula_unit": 1.99, "formation_energy_with_spin_orbit_eV_per_atom": -1.873, "band_gap_with_spin_orbit_eV": 0.09, "dimensions_of_bonding": 3, "is_polar": false, "nearest_neighbours_Å": {"Mg–S": 2.61, "Pu–S": 2.78}, "neighbours": {"Mg1 and Mg2": "6 S at 2.61 to 2.63 Å [MgS₆ octahedron]", "Pu1": "6 S at 2.79 Å [PuS₆ octahedron, angles 85 to 95°]", "Pu2": "6 S (3 at 2.78 and 3 at 2.87 Å) [PuS₆ octahedron, angles 82 to 96°]", "S1": "3 Mg at 2.61 Å and 3 Pu at 2.87 Å", "S2": "6 Pu (3 at 2.78 and 3 at 2.79 Å)", "S3": "6 Mg at 2.63 Å"}, "shortest_distances_of_other_pairs_Å": {"Mg–Mg": 3.68, "Pu–Pu": 3.76, "Mg–Pu": 3.97}, "lowest_mixture_of_other_formulas": [{"formula": "MgS", "space_group": "Fm-3m", "share_of_atoms": 0.5, "formation_energy_eV_per_atom": -1.677, "structure_is_from": "the Materials Project"}, {"formula": "PuS", "space_group": "R-3m", "share_of_atoms": 0.5, "formation_energy_eV_per_atom": -2.183, "structure_is_from": "the Materials Project"}], "energy_above_that_mixture_meV_per_atom": 37}, "structure": {"cell": {"a": 3.765, "c": 19.542}, "sites": [["Mg", "1a", 0, 0, 0], ["Mg", "2d", "1/3", "2/3", 0.1521], ["Pu", "1b", 0, 0, 0.5], ["Pu", "2d", "1/3", "2/3", 0.6779], ["S", "2c", 0, 0, 0.2265], ["S", "2d", "1/3", "2/3", 0.4108], ["S", "2d", "1/3", "2/3", 0.924]], "relaxed_in": "r²SCAN", "before_relaxation": {"source": "a calculated one from the Alexandria database", "space_group": "P-3m1", "cell": {"a": 3.799, "c": 19.12}, "sites": [["Mg", "1a", 0, 0, 0], ["Mg", "2d", "1/3", "2/3", 0.1558], ["Pu", "1b", 0, 0, 0.5], ["Pu", "2d", "1/3", "2/3", 0.6745], ["S", "2c", 0, 0, 0.2319], ["S", "2d", "1/3", "2/3", 0.4122], ["S", "2d", "1/3", "2/3", 0.9221]]}}, "notes_on_the_results": {"notes": ["The states at the Fermi level are averaged over about 0.1 eV. Its bands overlap so little that this average may be what gives it most of them, so they and the Sommerfeld coefficient are only rough.", "Through its 6 S, Mg1 shares edges with 12 Mg, and corners with 6 Mg (Mg–S–Mg 180°). Through its 6 S, Mg2 shares edges with 9 Mg and 3 Pu, and corners with 3 Mg (Mg–S–Mg 180°) and 3 Pu. Through its 6 S, Pu1 shares edges with 12 Pu, and corners with 6 Pu (Pu–S–Pu 180°). Through its 6 S, Pu2 shares edges with 3 Mg and 9 Pu, and corners with 3 Mg and 3 Pu (Pu–S–Pu 180°).", "The formation energy is relative to hcp Mg, distorted δ-Pu (not its usual form, antiferromagnetic in r²SCAN, unlike the real metal) and orthorhombic S₈.", "The magnetic order is undecided, since the lowest states are too close to rank with confidence.", "It has no gap, as the valence and conduction bands overlap, by at least 0.12 eV. DFT can miss strong correlation in the 5f bands of plutonium, so the real states at the Fermi level may be quite different.", "Its bands, in r²SCAN, touch or overlap only slightly, and that functional can close a real gap."]}, "run_times": {"relaxation_and_ground_state": ["The learned potential PET-OMat, first guess at the structure, which DFT may not use (12 atoms): 8 s on 4 vCPUs (AMD EPYC).", "r²SCAN single point, 5 runs (12 atoms, spin-polarised): from 35 s (36 k-points) to 96 s (162 k-points, light settings) on 4 vCPUs (Intel Xeon), summing to 5.7 min.", "r²SCAN single point, 9 runs (spin-polarised): from 22 s (24 atoms, 81 k-points, light settings) to 4.7 min (24 atoms, 100 k-points, light settings) on 16 vCPUs (Intel Xeon), summing to 14 min.", "r²SCAN relaxation, 4 runs (spin-polarised): from 56 s (12 atoms, 200 k-points, 6 steps) to 5.4 min (24 atoms, 80 k-points, 8 steps) on 16 vCPUs, summing to 8.8 min.", "r²SCAN single point with band energies, 4 runs (12 atoms, 450 k-points, spin-polarised): from 31 s (bands at 3 k-points) to 98 s (bands at 349 k-points) on 16 vCPUs (Intel Xeon), summing to 4.3 min.", "r²SCAN single point with density of states (12 atoms, 144 k-points, 1,152-point k-mesh for the density of states, spin-polarised): 22 s on 16 vCPUs (Intel Xeon).", "r²SCAN+SOC single point with density of states (12 atoms, 144 k-points, 1,152-point k-mesh for the density of states): 5.1 min on 16 vCPUs (Intel Xeon).", "r²SCAN+SOC single point with band energies, 2 runs (12 atoms, 144 k-points): 3.3 min (bands at 17 k-points) and 4.3 min (with a search for the band edges over many further k-points) on 16 vCPUs (Intel Xeon).", "Together these used 11 vCPU-hours."]}}